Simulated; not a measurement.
{"formula": "K2PuSnTe4", "space_group": "P2/m", "property": "electric field gradients and quadrupole couplings", "method": {"name": "r²SCAN+rVV10", "program": "dft", "known_error": "In our tests on 74 crystals, none a known magnet or with a U, 83 quadrupole couplings lay typically 10% from the measured ones, but small ones can be far off, and in four salts with nearly degenerate d orbitals Fe's Mössbauer splittings were mostly 1.6 to 3 times too large."}, "notes": ["The gradients are for atoms at rest. Vzz is the tensor's principal value of largest size. A coupling is the size of eQVzz/h, for the isotope's tabulated quadrupole moment Q (Stone, IAEA, INDC(NDS)-0833, 2021). A site's number counts its element's sites in the structure's order.", "Spin–orbit coupling is left out, which can move the gradients at and beside Pu, Sn and Te. In our tests it moved some heavy elements' by next to nothing, and Bi's in Bi₂Se₃ by over half.", "The gradients are those of the magnetic state, whose order, uneven filling of the orbitals or slight distortion can give a site a gradient or an asymmetry that the structure's symmetry forbids. Where it makes a site's atoms differ, the largest is given. An NQR line leaves out the hyperfine field of that order, which would split it.", "The remaining notes are on the crystal's structure and ground state.", "A partly filled 5f shell has several states in r²SCAN, and a calculation can end in one that is up to 0.1 eV per atom above the lowest, with another gap and another ranking of the magnetic orders. In our tests, r²SCAN's volumes for metals with moments on plutonium ran from 6% too small to 10% too large.", "The ground state's moments on plutonium are the spins alone, without the orbital moments that spin–orbit coupling brings. The real moments on plutonium, and their order, may be quite different, and in many such metals they vanish.", "DFT can miss strong correlation in the 5f bands of plutonium, so the real states at the Fermi level may be quite different.", "r²SCAN+rVV10 can give a metal moments that are too large, or that the real one lacks, and can choose the wrong order."], "caution": "Some of these results are doubtful; see the notes after them.", "values": {"sites": {"K1": {"Vzz_1e21_V_per_m2": -1.09, "asymmetry": 0.04, "Vzz_axis": "at 48° to its shortest bond (to Te)", "isotope": "39K", "quadrupole_coupling_size_MHz": 1.59, "highest_NQR_line_MHz": 0.797}, "K2": {"Vzz_1e21_V_per_m2": -0.91, "asymmetry": 0.08, "Vzz_axis": "at 46° to its shortest bond (to Te)", "isotope": "39K", "quadrupole_coupling_size_MHz": 1.33, "highest_NQR_line_MHz": 0.664}, "Pu": {"Vzz_1e21_V_per_m2": null}, "Sn": {"Vzz_1e21_V_per_m2": 2.25, "asymmetry": 0.04}, "Te1": {"Vzz_1e21_V_per_m2": 21.8, "asymmetry": 0.03}, "Te2": {"Vzz_1e21_V_per_m2": -22.5, "asymmetry": 0.39}}}, "structure": {"cell": {"a": 7.884, "b": 4.505, "c": 8.471, "beta": 107.65}, "sites": [["K", "1a", 0, 0, 0], ["K", "1e", 0.5, 0.5, 0], ["Pu", "1f", 0, 0.5, 0.5], ["Sn", "1g", 0.5, 0, 0.5], ["Te", "2m", 0.239, 0, 0.7109], ["Te", "2n", 0.2642, 0.5, 0.2914]], "relaxed_in": "r²SCAN+rVV10", "starting_structure": "a calculated one from the Alexandria database"}, "ground_state": {"method": "r²SCAN+rVV10", "program": "dft", "energy_above_hull_meV_per_atom": 41, "magnetic_order": "antiferromagnetic", "kind_of_order_is_decided_in_this_method": false}, "notes_on_the_results": {"notes": ["In 10²¹ V/m², Vzz comes out as +11.7 (asymmetry 0.60) at Pu. That isn't given as a value, since the f shell may be partly filled, and this calculation can't be relied on for which of its orbitals are filled.", "At Sn, Te1 and Te2, a coarser mesh of k-points may change the gradient by up to a quarter, or by 0.04 × 10²¹ V/m² where it is small.", "The remaining notes are on the crystal's structure and ground state.", "The magnetic order is undecided, since the lowest states are too close to rank with confidence.", "Spin–orbit coupling takes the ground state's density of states at the Fermi level from 0.60 to 0.41 per eV per atom. So large a change may come from a sharp peak, and is then unreliable."]}, "run_times": {"this_property": ["r²SCAN+rVV10 single point with electric field gradients (16 atoms, 336 k-points, spin-polarised): 8.6 min on 16 vCPUs (Intel Xeon).", "r²SCAN+rVV10 single point with electric field gradients (16 atoms, 180 k-points, spin-polarised): 3.4 min on 32 vCPUs (Intel Xeon).", "Together these used 4.1 vCPU-hours."]}}